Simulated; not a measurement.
{"formula": "Y2NiPt3Si4", "space_group": "P-4m2", "property": "vacancy", "of": {"defect": "Pt vacancy", "site": ["Pt", "1b", 0.5, 0.5, 0], "charge": 0}, "method": {"name": "r²SCAN supercell, relaxed in a fixed cell", "program": "dft", "known_error": "In 25 pure metals the vacancy's energy was 0.3 eV from the measured one on average and up to 1.1 eV off; no alloy or metallic compound was checked, and of magnetic compounds only two oxides, whose O vacancies were 0.3 and 0.9 eV too high."}, "notes": ["It is in a supercell of 80 atoms that repeats every 11.6 Å.", "In the compound the chemical potential of Pt is at most its element's, and wherever it is lower, the vacancy costs less by as much.", "An element's sites are numbered in the order in which the structure lists them.", "The values leave out spin–orbit coupling."], "structure": {"cell": {"a": 4.1, "c": 9.906}, "sites": [["Y", "2g", 0, 0.5, 0.2456], ["Ni", "1a", 0, 0, 0], ["Pt", "1b", 0.5, 0.5, 0], ["Pt", "2g", 0, 0.5, 0.6289], ["Si", "1c", 0.5, 0.5, 0.5], ["Si", "1d", 0, 0, 0.5], ["Si", "2g", 0, 0.5, 0.8724]], "relaxed_in": "r²SCAN", "starting_structure": "a calculated one from the Alexandria database"}, "values": {"formation_energy_with_its_atom_put_in_its_element_eV": 2.62, "the_same_with_no_atom_moved_eV": 2.89, "element_as": "fcc Pt (space group Fm-3m)", "change_of_net_moment_muB": 0.0}, "ground_state": {"method": "r²SCAN", "program": "dft", "energy_above_hull_meV_per_atom": 2, "magnetic_order": "none"}, "notes_on_the_results": {"notes": ["Of the sites that DFT relaxed, the cheapest is Pt1.", "Relaxing moves the nearest atoms: 4 Si by 0.12 Å inwards.", "A learned potential (PET-OMat) gave DFT its first guesses, and found no other low minimum by pushing the atoms around this vacancy. Also relaxed: Pt2, 0.52 eV higher (its largest move is Si's 0.30 Å). That comparison is only on the relaxation's coarser k-points."]}, "run_times": {"this_property": ["The learned potential PET-OMat, relaxations of a supercell with a vacancy (79 atoms, 2 defect positions): 48 s on 16 vCPUs (Intel Xeon).", "r²SCAN relaxation in a fixed cell, 3 runs (16 k-points): from 41 s (80 atoms, 4 steps) to 48 s (79 atoms, 6 steps) on 16 vCPUs (AMD EPYC), summing to 2.3 min.", "r²SCAN single point, 7 runs (79 atoms): from 25 s (16 k-points) to 95 s (5×5×5 k-mesh) on 16 vCPUs (AMD EPYC), summing to 7.0 min.", "r²SCAN single point, 2 runs (10 atoms): 10 s (128 k-points) and 32 s (1,000 k-points) on 4 vCPUs (AMD EPYC).", "Together these used 2.7 vCPU-hours.", "Its runs, timed or not, include those on the perfect crystal, but not any shared ones behind its element's energy."]}}